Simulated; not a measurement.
{"formula": "NaZr2(PO4)3", "space_group": "R-3c", "property": "electronic permittivity and Born charges", "method": {"name": "HSE06 perturbation theory, with the ions held, on the structure from r²SCAN", "program": "dft", "known_error": "In our tests of HSE06 on 19 crystals without moments, the electronic permittivity was typically 2% from the measured one, and at worst 35% too low."}, "notes": ["The indices and the reflectance, at normal incidence, hold well below the gap and above the vibrations, and the polarisability is by Clausius and Mossotti's relation. A single permittivity is a mean over directions, and the single index and the reflectance follow from the mean electronic permittivity. The principal indices are listed lowest first, and the birefringence is their spread.", "Tensors have x along a and y in the plane of a and b, and a Born tensor is that of the atom at its site's listed position, with a row for each direction of the field. An element's sites are numbered in the structure's order.", "The structure's stability wasn't tested in HSE06.", "The remaining notes are on the crystal's structure and ground state.", "The gap in r²SCAN is typically 20 to 30% too narrow, by our tests."], "structure": {"cell": {"a": 8.857, "c": 22.667}, "sites": [["Na", "6b", 0, 0, 0], ["Zr", "12c", 0, 0, 0.1447], ["P", "18e", 0.2917, 0, 0.25], ["O", "36f", 0.0117, 0.1985, 0.1947], ["O", "36f", 0.0231, 0.1934, 0.9145]], "relaxed_in": "r²SCAN", "starting_structure": "a measured one from the Crystallography Open Database"}, "values": {"electronic_permittivity": 2.72, "refractive_index": 1.65, "principal_refractive_indices": [1.647, 1.65, 1.65], "birefringence": 0.003, "reflectance_below_the_gap": 0.06, "electronic_polarisability_Å3_per_formula_unit": 22.3, "electronic_permittivity_tensor": [[2.72, 0, 0], [0, 2.72, 0], [0, 0, 2.71]], "born_charges_e": [{"site": "Na", "mean": 1.18, "tensor": [[1.09, 0.04, 0], [-0.04, 1.09, 0], [0, 0, 1.36]]}, {"site": "Zr", "mean": 5.49, "tensor": [[5.46, 0.03, 0], [-0.03, 5.46, 0], [0, 0, 5.54]]}, {"site": "P", "mean": 4.2, "tensor": [[4.61, 0, 0], [0, 4.08, -0.13], [0, -1.04, 3.92]]}, {"site": "O1", "mean": -2.03, "tensor": [[-1.49, 0.68, 0.66], [0.71, -2.25, -1.19], [0.57, -1.2, -2.35]]}, {"site": "O2", "mean": -2.1, "tensor": [[-1.45, 0.77, 0.33], [0.87, -3.16, -0.77], [0.51, -0.95, -1.68]]}]}, "ground_state": {"method": "r²SCAN", "program": "dft", "energy_above_hull_meV_per_atom": 0, "magnetic_order": "none"}, "run_times": {"this_property": ["HSE06 single point (36 atoms, 9 k-points): 19 s on 16 vCPUs (AMD EPYC).", "HSE06 DFPT permittivity and Born charges with their ground state (36 atoms, 9 k-points, further k-points of its own for the field's response): 84 s on 32 vCPUs (Intel Xeon).", "Together these used 50 vCPU-minutes."]}}